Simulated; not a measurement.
{"property": "adsorption energy", "adsorbate": "Ti(OMe)4", "adsorbate_name": "tetramethoxotitanium", "adsorbate_formula": "C4H12O4Ti", "surface": "bare C54-TiSi₂(001)", "series": ["Adsorption of compounds of Ti on bare C54-TiSi₂(001), changing the ligands", "Adsorption of Ti(OMe)4 on bare silicides and aluminides, changing the compound"], "definition": "The energy of the slab with one adsorbate, less those of the relaxed clean slab and the free adsorbate, so that a negative one means binding. It has no zero-point, thermal or spin–orbit term.", "method": "Plane-wave PAW DFT, with a dipole correction and Gaussian smearing of 0.2 eV, extrapolated to none. r²SCAN+rVV10 relaxed the slabs at a cutoff of 570 eV with a shifted 2×2 mesh, and their energies are single points with a Γ-centred 3×3 mesh. rev-vdW-DF2, vdW-DF2 and optB88-vdW each relaxed the lowest structure and its references again, with no search of its own (so a looser form may be lower in it) and with the slab scaled to its own lattice, at 510 eV (570 for vdW-DF2 and optB88-vdW). The free adsorbate is in a box, at Γ with 0.01 eV of smearing, relaxed from a conformer that the learned potential OrbMol chose. The DFT code's cutoffs are the middle of a smooth edge, and its single points have its search for lower electronic states. The slab's runs have no spin, and that with the adsorbate was tested for a magnetic state.", "slab": "The slab was cut from the bulk crystal, with 4 atomic layers. The lowest 2 are held at the bulk's places. Its cell has 32 Ti and 64 Si, and one adsorbate on one side, which is 0.64 per nm².", "search": "The learned potential PET-MAD with D3 and another learned potential proposed poses from 240 starts and 48 further moves. DFT took a few steps in 10 trials, and went on to relax 5. The search was for the whole molecule, and didn't look for its reactions, whose products may lie much lower. Starts were put in contact, so a barrier may lie between the gas and a structure here.", "known_errors": "This sort of face wasn't checked against measurements. On others r²SCAN+rVV10 mostly bound small adsorbates too strongly, with mean errors of 23% for atoms, radicals and CO on bare metals, 31% for other molecules there and 41% on bare conducting compounds. Against the RPA on its own structures, on Cu, Ru, Mo and TiN, r²SCAN+rVV10 bound molecules more strongly by 0.42 eV on average (44%, in 38 cases), and atoms and radicals by 0.45 eV (12%, in 17). rev-vdW-DF2 did so by 21% and 13%. In 70 random cases, two searches that were at least as thorough as this one differed by over 0.05 eV in five (by up to 1.2 eV, or about 50%), and in a sixth only one of them found a minimum with the molecule whole. So a lower structure is missed in a few per cent or more. In 25 cases, 1.3 to 2 times the area moved the energy by 0.02 eV on average (1%), and 0.19 at most. On ten metallic faces two more held layers moved CO's and O's energies by 0.06 eV on average (2%), and by 0.13 at most.", "notes": ["This four-layer slab takes a slight (2×1) distortion, which is calculated and not a measured one.", "The energies count from a single molecule, but its vapour can be largely dimers or larger clusters, from which it would bind less strongly.", "The energies here count from a higher, metastable form."], "doubts": ["Some of these results are doubtful; see the notes after them."], "adsorption_energy_eV": {"r²SCAN+rVV10": -3.87, "rev-vdW-DF2": -3.38, "vdW-DF2": null, "optB88-vdW": -3.84}, "why_null": {"vdW-DF2": "The slab doesn't keep its form in that functional, where atoms of the clean one moved by up to 1.0 Å."}, "agreement": "The 3 functionals agree on the sign. They span 0.49 eV, or 13% of r²SCAN+rVV10's value.", "in_r²SCAN+rVV10": {"geometry": {"about": "A bond here is a distance within 0.4 Å of the sum of two covalent radii, or 0.3 Å with H.", "binding": "3 of its O are each bonded to 1 Ti of the surface; its Ti is bonded to 2 Si of the surface. Within the slab 4 Si–Si and 4 Si–Ti bonds opened and 2 Si–Ti and 3 Si–Si bonds formed.", "bonds_to_the_surface": {"adsorbate O (which had bonds to 1 C and 1 Ti) to surface Ti": {"ang": [1.96, 1.96, 2.05], "bond_index_ICOBI": [0.58, 0.56, 0.47]}, "adsorbate Ti (which had bonds to 4 O) to surface Si": {"ang": [2.51, 2.72], "bond_index_ICOBI": [0.4, 0.43]}}, "height_of_its_lowest_O_over_the_outermost_Si_and_Ti_ang": 1.69, "its_most_changed_bonds_free_and_adsorbed_ang": {"Ti–O": [[1.804, 2.1], [1.804, 2.059], [1.804, 2.03], [1.804, 1.827]], "C–O": [[1.401, 1.433], [1.401, 1.419], [1.401, 1.413], [1.401, 1.4]]}, "largest_move_in_the_slab_but_for_H_ang": {"Si": 1.27}, "shortest_distance_to_its_periodic_images_ang": 6.52}, "parts_of_the_energy_eV": {"straining_the_slab": 1.25, "straining_the_adsorbate": 3.42, "joining_the_two_in_those_shapes": -8.54}, "rVV10's_term_within_the_whole_eV": -0.69, "bader_charges_e": {"net_on_the_adsorbate's_atoms": -0.66, "at_its_closest_bonds_before_and_after": {"adsorbate O (which had bonds to 1 C and 1 Ti)": [-1.17, -1.23], "surface Ti": [1.23, 1.43], "adsorbate Ti (which had bonds to 4 O)": [2.26, 1.92], "surface Si": [-0.66, -0.93]}}, "dipole_of_the_free_adsorbate_debye": 0.04, "work_function_clean_and_covered_eV": [3.84, 3.53], "d_band_centre_of_the_clean_site_from_the_fermi_level_eV": {"Ti": 0.97}, "other_relaxed_structures": [{"binding": "2 of its O are each bonded to 1 Ti of the surface; its Ti is bonded to 2 Si of the surface.", "closest_bonds": ["adsorbate O (which had bonds to 1 C and 1 Ti) to surface Ti, 1.94 Å", "adsorbate O (which had bonds to 1 C and 1 Ti) to surface Ti, 1.94 Å"], "energy_from_the_same_zero_eV": -3.65}, {"binding": "Its Ti is bonded to 1 Si of the surface; 3 of its O are each bonded to 1 Ti of the surface; 1 of its O is bonded to 1 Si of the surface. Within the slab 4 Si–Si and 4 Si–Ti bonds opened and 2 Si–Ti and 4 Si–Si bonds formed.", "closest_bonds": ["adsorbate Ti (which had bonds to 4 O) to surface Si, 2.39 Å", "adsorbate O (which had bonds to 1 C and 1 Ti) to surface Ti, 1.99 Å"], "energy_from_the_same_zero_eV": -3.37}], "structure": {"about": "In Å, from the slab's nearest atom, with z along the outward normal.", "cell_ang": [[12.547, 0.0, 0.0], [-1.763, 12.492, 0.0], [0.0, 0.0, 30.0]], "adsorbate": ["Ti -2.25 1.21 1.69", "C -3.72 -1.07 2.83", "O -3.51 -0.47 1.55", "H -4.78 -1.03 3.10", "H -3.40 -2.12 2.81", "H -3.14 -0.55 3.60", "C -1.99 3.05 4.07", "O -1.94 1.83 3.38", "H -2.76 3.72 3.66", "H -1.02 3.57 3.99", "H -2.21 2.87 5.13", "C -0.25 -0.82 2.98", "O -0.64 -0.06 1.84", "H 0.84 -0.96 2.97", "H -0.73 -1.80 2.96", "H -0.54 -0.28 3.88", "C -5.00 2.21 2.54", "O -3.95 2.32 1.60", "H -5.66 1.38 2.25", "H -5.59 3.13 2.57", "H -4.59 2.01 3.53"], "nearest_atoms_of_the_slab": ["Ti 0.00 0.00 0.00", "Ti -3.54 3.23 -0.09", "Ti -4.33 -1.43 -0.06", "Si -1.84 1.51 -0.77", "Si -0.86 3.27 0.59", "Si -6.39 3.89 -0.24", "Si -6.28 0.22 -0.49", "Si -1.57 -2.19 -0.31", "Si -6.82 -1.81 0.77", "Si 0.97 -2.67 -0.08", "Si -3.54 -3.97 -0.19", "Ti -8.26 1.86 -0.28", "Si 1.50 2.21 -0.24", "Si -4.35 5.73 -0.22", "Si -0.21 1.24 -2.39", "Si -7.65 0.44 -2.42", "Si 3.78 -0.62 -0.30"]}}, "as_the_other_functionals_relaxed_it": {"rev-vdW-DF2": {"lattice_longer_by_percent": 0.6, "binding": "3 of its O are each bonded to 1 Ti of the surface; its Ti is bonded to 2 Si of the surface. Within the slab 3 Si–Si and 3 Si–Ti bonds opened and 2 Si–Ti and 2 Si–Si bonds formed.", "bond_from_its_O_to_Ti_ang": 1.97}, "optB88-vdW": {"lattice_longer_by_percent": 1.0, "binding": "3 of its O are each bonded to 1 Ti of the surface; its Ti is bonded to 2 Si of the surface. Within the slab 4 Si–Si and 3 Si–Ti bonds opened and 2 Si–Ti and 3 Si–Si bonds formed.", "bond_from_its_O_to_Ti_ang": 1.97}}, "orbital_levels_from_the_vacuum_eV": {"about": "An empty level within 1.2 eV of the vacuum is left out.", "r²SCAN+rVV10": {"free_adsorbate": {"highest_filled": -6.44, "lowest_empty": -1.54}}}, "notes_on_the_results": {"doubts": ["In rev-vdW-DF2 the adsorbate moved the slab otherwise than in r²SCAN+rVV10, by up to 0.8 Å."]}, "runs_below": "They are those on the slab with its adsorbate, and any that ran out of memory. The references' had like inputs, and are left out with their warnings. The first steps were stopped after six on purpose, which the DFT code can call a failure.", "run_times": ["run in the DFT code that needed more memory: 54 s on 8 vCPUs (AMD EPYC).", "relaxations with a learned potential, and not DFT (117 atoms): 46 s on one shared H100.", "search for poses with the learned potential PET-MAD-S 1.6.0 and D3 (117 atoms): 1,745 s on 16 vCPUs (AMD EPYC).", "r²SCAN+rVV10 first steps from several poses in the DFT code, 3 runs (117 atoms): 760 to 1,655 s each on 8 vCPUs (AMD EPYC).", "r²SCAN+rVV10 relaxation, 5 runs (117 atoms): 375 to 2,172 s each on 8 vCPUs (AMD EPYC).", "r²SCAN+rVV10 single point (117 atoms): 1,318 s on 32 vCPUs (AMD EPYC).", "r²SCAN+rVV10 single point, 2 runs (117 atoms): 377 to 387 s each on 16 vCPUs (AMD EPYC).", "rev-vdW-DF2 relaxation (117 atoms): 1,042 s on 8 vCPUs (AMD EPYC).", "rev-vdW-DF2 single point (117 atoms): 111 s on 16 vCPUs (AMD EPYC).", "vdW-DF2 relaxation (117 atoms): 1,004 s on 8 vCPUs (AMD EPYC).", "vdW-DF2 single point (117 atoms): 152 s on 16 vCPUs (AMD EPYC).", "optB88-vdW relaxation (117 atoms): 1,268 s on 8 vCPUs (AMD EPYC).", "optB88-vdW single point (117 atoms): 119 s on 16 vCPUs (AMD EPYC)."]}